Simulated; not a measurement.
{"formula": "BaMg3Zn", "space_group": "P2_1/m", "property": "relaxed structure and formation energy", "method": {"name": "r²SCAN", "program": "dft", "known_error": "On alloys and other crystals with few anions or none in our tests, it missed measured formation enthalpies by 0.05 eV per atom and volumes by 1.5% on average. Its competing phases and elements may have used any of our builds. Put on one zero, their energies agreed within 0.13 meV per atom in nine of ten, but about one magnetic run in fifty ended in another state."}, "notes": ["A learned potential took the relaxation's first steps, and DFT finished it. No distortion of lower symmetry was looked for, except any that an order of spins or orbitals brings, so the crystal may be unstable against one.", "The hull is built from a list of measured and predicted phases of these elements, in the same method. Most of those were relaxed by a learned potential and then loosely by DFT, which in a few left the potential's cell as it was.", "The states at the Fermi level are averaged over about 0.1 eV.", "A label such as Mg1 counts that element's sites, in the structure's order.", "The formation energy is relative to bcc Ba, hcp Mg and hcp Zn.", "Our list of phases has no other structure of this formula, so none was compared."], "caution": "Some of these results are doubtful; see the notes after them.", "structure": {"cell": {"a": 5.916, "b": 7.422, "c": 6.598, "beta": 103.06}, "sites": [["Ba", "2e", 0.1919, 0.25, 0.2207], ["Mg", "2e", 0.8009, 0.25, 0.6212], ["Mg", "4f", 0.3098, 0.0363, 0.7345], ["Zn", "2e", 0.6459, 0.25, 0.9756]], "relaxed_in": "r²SCAN", "before_relaxation": {"source": "a calculated one from the Alexandria database", "space_group": "P2_1/m", "cell": {"a": 5.891, "b": 7.434, "c": 6.658, "beta": 102.97}, "sites": [["Ba", "2e", 0.1968, 0.25, 0.2217], ["Mg", "2e", 0.7983, 0.25, 0.6195], ["Mg", "4f", 0.3013, 0.0376, 0.7299], ["Zn", "2e", 0.6474, 0.25, 0.9768]]}}, "values": {"formation_energy_eV_per_atom": -0.067, "energy_above_hull_meV_per_atom": 62, "cohesive_energy_eV_per_atom": 1.79, "band_gap_eV": 0.0, "states_at_fermi_level_per_eV_per_atom": 0.6, "unenhanced_sommerfeld_coefficient_mJ_per_K2_per_mol_of_atoms": 1.4, "density_g_per_cm3": 3.24, "volume_Å3_per_atom": 28.22, "magnetic_order": "none", "dimensions_of_bonding": 3, "is_polar": false, "nearest_neighbours_Å": {"Mg–Zn": 2.7, "Ba–Zn": 3.27}, "neighbours": {"Ba": "2 Zn at 3.27 and 3.43 Å and 12 Mg at 3.59 to 3.96 Å", "Mg1": "1 Zn at 2.70 Å, 6 Mg (2 at 3.12, 2 at 3.33 and 2 at 3.54 Å) and 4 Ba (2 at 3.85, 1 at 3.89 and 1 at 3.96 Å)", "Mg2": "2 Zn at 2.75 and 2.83 Å (96° apart), 5 Mg at 3.12 to 3.75 Å and 4 Ba at 3.59 to 3.78 Å", "Zn": "5 Mg (1 at 2.70, 2 at 2.75 and 2 at 2.83 Å) and 2 Ba at 3.27 and 3.43 Å"}, "lowest_mixture_of_other_formulas": [{"formula": "BaMg9Zn2", "space_group": "I4_1/amd", "share_of_atoms": 0.431, "formation_energy_eV_per_atom": -0.113, "structure_is_from": "Alexandria"}, {"formula": "BaMg2", "space_group": "P6_3/mmc", "share_of_atoms": 0.415, "formation_energy_eV_per_atom": -0.097, "structure_is_from": "the Materials Project"}, {"formula": "BaZn5", "space_group": "Cmcm", "share_of_atoms": 0.154, "formation_energy_eV_per_atom": -0.26, "structure_is_from": "the Materials Project"}], "energy_above_that_mixture_meV_per_atom": 62}, "notes_on_the_results": {"notes": ["In a separate calculation of its elastic constants at 0 K, a strain lowered the structure's energy, so it came out mechanically unstable. These values are for it undistorted.", "No moments survive from a start with parallel spins."]}, "run_times": {"relaxation_and_ground_state": ["The learned potential PET-MAD, first guess at the structure, which DFT may not use (10 atoms): 18 s on 4 vCPUs (AMD EPYC).", "r²SCAN single point, 2 runs (10 atoms): 13 s (120 k-points, light settings) and 23 s (36 k-points, spin-polarised) on 4 vCPUs (AMD EPYC).", "r²SCAN single point, 2 runs (10 atoms): 9 s (120 k-points, spin-polarised, light settings) and 13 s (320 k-points) on 16 vCPUs (AMD EPYC).", "r²SCAN relaxation (10 atoms, 144 k-points, 5 steps): 12 s on 16 vCPUs (AMD EPYC).", "r²SCAN single point with band energies (10 atoms, 160 k-points, bands at 255 k-points): 12 s on 16 vCPUs (AMD EPYC).", "Together these used 16 vCPU-minutes."]}}